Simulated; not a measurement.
{"formula": "Ag2GaAlSe4", "space_group": "I-4", "property": "doping limits", "method": {"name": "r²SCAN+rVV10 supercells of the charged native defects, at one k-point, corrected for their size, and set against HSE06's band edges", "program": "VASP 6.6.1, with our DFT code for the band edges and the permittivity, and pydefect 0.10.1 for the correction", "known_error": "Where two crystals' limits differed by 0.75 eV or more, the one with the lower value had reached the higher measured carrier density in 26 of 26 p-type pairs, mostly against three oxides, and 36 of 47 n-type ones, and in wide gaps the limits can be too hopeful by 0.7 eV or more."}, "notes": ["A limit is the Fermi level at which the first of these native defects costs nothing, and says nothing of whether a dopant dissolves or is shallow.", "The remaining notes are on the crystal's structure and ground state.", "r²SCAN+rVV10 puts Cu's and Ag's filled d levels too high, so such a compound's gap is typically 0.6 to 1.1 eV too narrow, and can close."], "values": {"host_band_gap_eV": 1.88, "p_type_limit_above_valence_band_eV": -0.17, "n_type_limit_below_conduction_band_eV": 0.67, "growth_for_these_limits": "the best for each doping"}, "structure": {"cell": {"a": 5.985, "c": 10.886}, "sites": [["Ag", "2a", 0, 0, 0], ["Ag", "2c", 0, 0.5, 0.25], ["Ga", "2b", 0, 0, 0.5], ["Al", "2d", 0, 0.5, 0.75], ["Se", "8g", 0.2163, 0.2509, 0.6259]], "relaxed_in": "r²SCAN+rVV10", "starting_structure": "a calculated one from the Open Quantum Materials Database"}, "ground_state": {"method": "r²SCAN+rVV10", "program": "our DFT code", "energy_above_hull_meV_per_atom": 1, "magnetic_order": "none"}, "notes_on_the_results": {"notes": ["The limits are from vacancies of Ag, Ga, Al and Se; interstitial Ag, Ga, Al and Se; the antisites Se on Ag, Se on Ga, Se on Al, Ag on Se, Ga on Se, Ga on Ag, Al on Se, Al on Ag, Ag on Ga, Ag on Al and Ga on Al. Net charges are in brackets, with any spin. With its electrons paired, each is taken at its usual charges, or, if it has none, at growing charges of both signs, up to one that is too great for it, and beyond 4 only as far as its ions' full charges lead. Unpaired electrons are tried where one of those states has a level for them. A listed state needn't be the defect's stable one anywhere in the gap, and at a high charge may include carriers that the host traps beside it. The supercell has 48 atoms, and its images lie 10.9 Å apart. There, at one mean-value k-point, away from Γ, VASP relaxed 85 defect structures with PBEsol, and then, with r²SCAN+rVV10, each defect's best at each charge that it held. A relaxation stops, often at its first step in the second functional, once it is predicted to gain under 4 meV more in the first or 8 meV in the second, and that gain is counted. One that runs out of steps may have up to 50 meV left. The size correction (after Kumagai and Oba) uses a static permittivity of 9.2 to 9.4 by axis.", "Aligned by the mean electrostatic potential, HSE06's valence-band top lies 0.38 eV below r²SCAN+rVV10's, and its conduction-band bottom 0.23 eV above r²SCAN+rVV10's, whose gap is 1.27 eV with the supercell's settings. The chemical potentials are bounded by the crystal's competing phases, calculated in our DFT code with r²SCAN+rVV10 at 0 K. Any lower form of its own formula is ignored. These energies put the crystal 1 meV per atom above its competing phases of other formulas, which is within the functional's error, so it is taken as level with them, which narrows the chemical potentials' range or fixes them.", "p-type limit: −0.17 eV, counted from the valence-band top into the gap, and so inside the band. Only with the Fermi level there would Ga on Ag (2+) cost nothing. By HSE06's edges that is too near the edge to tell whether p-type doping is hindered. This is with chemical potentials, counted from the elements at 0 K, of −0.16 eV for Ag, −1.80 eV for Ga, −2.59 eV for Al and −0.05 eV for Se, in equilibrium with solid AgAlSe₂ from the Materials Project, solid AgGaSe₂ from the Materials Project, solid AgSe₂ (structure by analogy) and solid Ag₉GaSe₆ from the Materials Project. The limit depends on how stable solid AgSe₂ really is, for which only a predicted structure was used.", "In that growth, with the Fermi level at the valence-band top, the formation energies, in the order in which the donors would pin it, are 0.35 eV for Ga on Ag (2+), 0.38 eV for Al on Ag (2+), 0.37 eV for interstitial Ag (+), 1.84 eV for interstitial Al (3+), 1.95 eV for interstitial Ga (3+), 2.58 eV for Ag on Se (3+), 1.76 eV for the Se vacancy (2+), 1.08 eV for Se on Ag (+), 2.27 eV for interstitial Ga (2+, spin 1/2), 1.15 eV for Se on Al (+), 1.21 eV for Se on Ga (+), 3.78 eV for Ga on Se (3+), 1.36 eV for Ga on Ag (+, spin 1/2), 2.88 eV for interstitial Al (2+, spin 1/2), 4.48 eV for Al on Se (3+), 3.41 eV for Ag on Se (2+, spin 1/2), 3.81 eV for Ga on Se (2+, spin 1/2), 1.91 eV for Al on Ag (+, spin 1/2), 2.26 eV for Ag on Se (+), 4.97 eV for Al on Se (2+, spin 1/2), 2.70 eV for interstitial Ga (+), 2.99 eV for the Se vacancy (+, spin 1/2), 3.86 eV for Ga on Se (+) and 5.07 eV for Al on Se (+). Where a defect costs more at a greater charge, by these energies it never takes that charge with the Fermi level in the gap. For Al on Se (5+) there is only a rough estimate from PBEsol, by which it would pin the Fermi level later. Ga on Ag (2+) has 4 Se at 2.47 Å, where Ag had 4 Se at 2.64 Å.", "n-type limit: 0.67 eV, counted from the conduction-band bottom into the gap. With the Fermi level there, the Ag vacancy (−) costs nothing. This is with chemical potentials, counted from the elements at 0 K, of 0.00 eV for Ag, −1.31 eV for Ga, −2.10 eV for Al and −0.37 eV for Se, in equilibrium with elemental Ag, solid AgAlSe₂ from the Materials Project, solid AgGaSe₂ from the Materials Project and solid Ag₉GaSe₆ from the Materials Project.", "In that growth, with the Fermi level at the conduction-band bottom, the formation energies, in the order in which the acceptors would pin it, are −0.67 eV for the Ag vacancy (−), −0.34 eV for Ag on Al (2−), −0.31 eV for Ag on Ga (2−), −0.15 eV for the Al vacancy (3−), 0.04 eV for the Ga vacancy (3−), 0.30 eV for the Al vacancy (2−, spin 1/2), 0.46 eV for the Ga vacancy (2−, spin 1/2), 0.30 eV for Ag on Al (−, spin 1/2), 0.35 eV for Ag on Ga (−, spin 1/2), 1.89 eV for the Se vacancy (2−), 0.94 eV for Ga on Al (−, spin 1/2), 1.92 eV for interstitial Se (2−), 4.87 eV for Ga on Se (3−), 1.87 eV for the Se vacancy (−, spin 1/2), 4.08 eV for Ga on Se (2−, spin 1/2), 6.11 eV for Al on Se (3−), 2.24 eV for interstitial Se (−, spin 1/2), 2.63 eV for Ag on Se (−), 5.54 eV for Al on Se (2−, spin 1/2), 3.49 eV for Ga on Se (−) and 4.73 eV for Al on Se (−). Where a defect costs more at a greater charge, by these energies it never takes that charge with the Fermi level in the gap. For Ag on Se (3−) there is only a rough estimate from PBEsol, by which it would pin the Fermi level later. Around the Ag vacancy (−), its 4 nearest Se (at first 2.64 Å away) move about 0.2 Å inwards.", "Se on Ag (3+), Se on Ag (2+), Se on Ga (3+), Se on Ga (2+), Se on Al (3+), Se on Al (2+), Ga on Se (5+) and Ga on Se (4+) are left out, since each doesn't hold that charge here, and takes electrons from the valence band or from distant atoms. Ga on Al (2−) is left out, since it doesn't hold that charge here, and gives electrons to the conduction band or to distant atoms. Whether a defect holds a charge was tested only in PBEsol or r²SCAN, so a state that is left out might be held with the Fermi level between r²SCAN's band edge and HSE06's. The p-type limit lies beyond r²SCAN's own band edge, so such a state could pin the Fermi level sooner. A hole or an electron in a wide orbital that is made of a band's own states is taken to move with that band's edge from r²SCAN to HSE06. The formation energies above include that change, which is 0.23 eV for Ga on Al (−, spin 1/2) and 0.23 eV for Al on Se (2−, spin 1/2)."]}, "run_times": {"this_property": ["Our DFT code, r²SCAN single point, 2 runs (8 atoms): 8 s (4×4×4 k-mesh) and 15 s (200 k-points) on 4 vCPUs (AMD EPYC).", "Our DFT code, r²SCAN single point with band energies, 3 runs (8 atoms): from 9 s (4×4×4 k-mesh, bands at 3 k-points) to 21 s (4×4×4 k-mesh, bands at 62 k-points) on 4 vCPUs (AMD EPYC), summing to 40 s.", "Our DFT code, HSE06 single point with band energies (8 atoms, 75 k-points, bands at 2 k-points): 57 s on 16 vCPUs (AMD EPYC).", "Our DFT code, r²SCAN DFPT Γ-point phonons, permittivity and Born charges with their ground state (8 atoms, 128 k-points, further k-points of its own for the field's response): 78 s on 16 vCPUs (AMD EPYC).", "pydefect, finite-size charge corrections, 130 runs: 2 to 4 s each on 4 vCPUs, summing to 4.5 min.", "Its runs, timed or not, include those on the perfect crystal, and any on an element, but not those behind its hull of competing phases."]}}